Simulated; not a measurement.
{"material": "amorphous SiO₂/largely crystalline HfO₂ with an oxide layer of 75% U and 25% Be", "family": "dipole layers between amorphous silica and largely crystalline hafnia", "design": {"dopant": "Be", "codopant": "U", "share": 75}, "added_cations_1e14_per_cm2": {"Be": 1.81, "U": 5.44}, "method": "Learned potentials made this structure. NEP89 quenched the two films, and PET-MAD relaxed them, and then, with every mass set to 25 u, melted the middle of the stack at 5000 K, held it at 3200 K for 4.5 ps, cooled it to 1400 K in 9 ps and then to 100 K, and relaxed it. r²SCAN at 500 eV (PAW, Γ point, dipole correction) then relaxed it for up to 12 steps, towards 0.12 eV/Å. Atoms tagged 0 stayed where the potentials put them, and those tagged 2 moved as one body. The undoped stacks' and crystalline oxides' values were calculated beforehand in the DFT code, with the same PAW files. A threshold shift is the vacuum step of a blank, which is the same stack with a layer of HfO₂, less this stack's.", "check_against_measurements": "This method missed its check: for six elements, differences between mean shifts were 0.32 V off, where 0.25 was allowed and predicting no change gives 0.44. That supports a large change's direction, and not its size. The other quantities are unchecked. No measured shift was compared for Be. No measured shift was compared for U.", "limits": "There is no silicon channel, gate metal or fixed charge, and the layer was put at the interface by hand. The potentials have no explicit long-range electrostatics. PET-MAD's energies favour large dipoles more than r²SCAN's do, so it probably exaggerates differences between layers. The slab's free faces can set its gap. The melt's height is fixed by an assumed volume for each oxide, which the added thickness mostly repeats.", "note": "This is one small glass. Its step scatters from glass to glass by 0.6 to 1.2 V, depending on the layer, so only the mean of many is a prediction. A state's shares are as the DFT code divides it among the atoms, and another division would give other shares.", "zero_of_the_shifts": "The blank only adds HfO₂ to HfO₂, which should shift nothing, yet its vacuum step lies 0.26 ± 0.05 V from that of the stack with no layer, for an unknown cause. So the zero of these shifts is unsure by about that much, and those from the blank were mostly more negative than the measured ones. This layer's mean shift is negative from the blank and positive from the stack with no layer, so the calculation doesn't show which way it moves a threshold.", "threshold_shift_of_all_cells_V": {"mean": -0.044, "standard_error": 0.062, "cells": 123, "mean_from_the_stack_with_no_layer": 0.228}, "left_out_of_the_mean_because": "the gap was under 0.2 eV", "r2SCAN": {"vacuum_step_hafnia_less_silica_eV": -2.153, "slab_gap_eV": 0.021, "highest_filled_state_shares": {"O": 0.95, "Si": 0.05, "Hf": 0.0, "Be": 0.0, "U": 0.0}, "lowest_empty_state_shares": {"O": 0.1, "Si": 0.0, "Hf": 0.0, "Be": 0.0, "U": 0.9}, "threshold_shift_V": 0.982, "largest_force_left_eV_per_angstrom": 0.091, "dopants": {"Be": {"effective_coordination_number": 3.71, "oxygen_bond_angstrom": 1.626, "share_of_its_oxygens_on_Si": 0.62, "share_of_its_oxygens_on_Hf": 0.5}, "U": {"effective_coordination_number": 4.66, "oxygen_bond_angstrom": 2.047, "share_of_its_oxygens_on_Si": 0.07, "share_of_its_oxygens_on_Hf": 0.83}}, "Si_O_Si_bridges": 44, "oxygens_on_one_Si": 8, "O_O_bonds": 0}, "structure_from_the_learned_potentials": {"cell_angstrom": [10.5, 10.5, 30.0], "elements": "O O O O O Si Si O O O O O O O Si O O Si O O O Si Si Si Si O O Si O O O Si O Si O O O O O O O Si O O O Si O Si O O Si Si O O Si O Si O O Si Si O O O Si O Si O O Si O Si Hf Hf Hf Hf Hf O O O O Hf O O Hf O Hf Hf Hf O O O O Hf O Hf O O O O O O O O O O O O O O O Hf Hf O Hf O Hf O O O Hf O Hf O O O O Hf O Hf O Hf Hf Hf O O O O O O O O O Hf Be U O O O O O O O O O O U O O O O O U O O U U U O O Be O", "tags": "1110111100111110000111101000101100000110110110000100000100101100011000012121212121222121221112221112222122112112122122121111221111112122122122111111111111111111111111111111", "positions_angstrom": [[3.637, 8.9, 12.645], [2.463, 7.686, 10.623], [2.113, 4.663, 10.268], [6.349, 4.383, 5.928], [7.01, 8.879, 9.574], [3.304, 7.415, 12.002], [1.716, 3.85, 11.619], [4.732, 6.672, 11.662], [3.03, 7.819, 6.28], [0.044, 4.913, 8.658], [10.417, 0.443, 9.882], [7.288, 2.028, 11.464], [7.932, 9.693, 12.086], [6.456, 4.654, 11.346], [2.932, 10.299, 12.202], [4.617, 9.996, 6.449], [5.6, 1.878, 5.934], [1.66, 4.864, 8.715], [2.139, 3.711, 7.682], [8.409, 1.336, 18.761], [7.404, 7.18, 11.539], [6.095, 3.065, 11.509], [2.501, 8.957, 9.602], [7.954, 4.515, 6.192], [6.166, 6.215, 10.997], [3.749, 8.804, 8.629], [10.024, 2.492, 7.614], [2.183, 3.877, 6.062], [4.948, 2.617, 10.471], [4.959, 3.397, 8.008], [0.701, 2.141, 14.208], [10.268, 1.789, 10.694], [3.728, 3.622, 5.632], [8.817, 10.15, 6.328], [9.662, 0.844, 5.597], [1.021, 2.878, 5.466], [1.15, 9.013, 8.627], [5.487, 2.964, 13.1], [6.247, 6.423, 9.385], [2.187, 6.271, 8.12], [1.204, 2.375, 11.137], [3.903, 2.574, 13.431], [5.723, 0.973, 8.407], [9.458, 8.548, 10.187], [2.756, 10.23, 10.593], [6.803, 7.678, 8.479], [1.872, 5.429, 5.653], [10.202, 9.527, 9.111], [5.679, 7.827, 7.31], [3.713, 1.063, 12.844], [5.149, 3.364, 6.38], [10.038, 2.383, 5.986], [9.385, 9.998, 7.83], [8.171, 4.303, 7.808], [5.798, 0.552, 6.825], [3.154, 1.539, 8.756], [9.48, 3.697, 8.556], [8.848, 3.365, 5.446], [9.67, 1.247, 12.18], [4.233, 8.568, 7.115], [7.964, 8.582, 10.884], [9.382, 2.962, 10.008], [7.244, 10.468, 6.445], [8.555, 5.945, 5.676], [9.135, 7.288, 6.395], [2.992, 3.619, 12.588], [4.623, 2.091, 8.95], [8.223, 7.359, 7.754], [0.26, 7.228, 6.573], [1.817, 6.752, 6.608], [8.934, 8.699, 5.594], [0.285, 0.828, 13.36], [0.981, 1.307, 24.118], [8.756, 8.246, 19.99], [3.575, 3.057, 23.033], [0.177, 1.145, 16.338], [8.824, 6.557, 23.01], [5.963, 6.12, 17.325], [2.459, 4.806, 22.737], [3.389, 1.339, 18.756], [7.704, 4.808, 22.725], [6.132, 3.893, 17.644], [4.946, 3.061, 24.506], [7.388, 10.052, 24.543], [6.24, 1.306, 24.129], [9.074, 6.324, 20.796], [3.576, 6.559, 23.03], [3.041, 2.539, 16.921], [8.822, 10.057, 23.009], [2.132, 3.055, 24.554], [5.937, 9.386, 17.287], [0.476, 4.456, 12.503], [6.163, 2.101, 16.484], [6.241, 4.807, 24.126], [10.19, 3.057, 24.485], [0.985, 4.805, 24.12], [3.83, 3.037, 20.936], [2.293, 5.212, 20.005], [0.599, 4.68, 14.963], [4.985, 1.313, 22.547], [4.986, 8.307, 22.546], [7.389, 6.557, 24.541], [2.131, 6.558, 24.546], [8.751, 2.918, 20.909], [7.705, 8.306, 22.722], [10.233, 1.31, 22.528], [6.782, 8.087, 14.841], [10.144, 4.321, 19.208], [10.233, 8.311, 22.53], [8.884, 8.4, 15.979], [6.036, 10.237, 19.918], [6.242, 8.305, 24.125], [8.26, 9.448, 14.303], [7.389, 3.058, 24.543], [0.984, 8.308, 24.117], [4.105, 6.736, 20.769], [3.574, 10.06, 23.029], [4.945, 10.06, 24.501], [0.386, 1.278, 18.512], [2.13, 10.058, 24.55], [10.391, 7.717, 17.175], [8.638, 6.811, 18.251], [4.733, 1.357, 20.284], [8.884, 10.083, 20.868], [10.192, 6.558, 24.484], [4.945, 6.559, 24.506], [8.105, 0.281, 16.078], [10.024, 4.403, 17.054], [9.276, 2.647, 16.227], [9.841, 1.24, 20.296], [9.22, 5.968, 15.94], [4.19, 4.751, 20.059], [8.822, 3.058, 23.01], [0.601, 5.964, 19.723], [2.457, 1.31, 22.735], [10.233, 4.806, 22.532], [3.7, 2.718, 15.035], [2.46, 8.311, 22.736], [4.983, 4.812, 22.547], [3.722, 10.051, 20.886], [10.189, 10.063, 24.483], [7.704, 1.307, 22.731], [7.516, 0.849, 13.777], [8.218, 4.598, 19.984], [0.041, 3.578, 13.844], [4.96, 8.489, 20.198], [2.28, 6.634, 12.997], [10.089, 10.473, 14.554], [1.206, 3.126, 16.923], [0.43, 9.663, 17.211], [1.416, 10.382, 12.775], [8.337, 9.219, 18.349], [6.217, 4.768, 19.67], [0.248, 8.01, 19.329], [8.846, 3.453, 13.815], [3.239, 8.772, 18.691], [1.874, 10.227, 18.728], [5.955, 2.214, 19.011], [1.079, 0.067, 20.487], [1.032, 7.509, 15.52], [0.811, 5.979, 17.727], [6.714, 7.668, 20.081], [7.335, 7.225, 16.579], [8.083, 4.157, 18.008], [2.192, 0.744, 16.592], [0.356, 6.406, 14.012], [7.06, 0.312, 17.866], [7.436, 2.642, 14.862], [4.092, 4.021, 18.073], [9.655, 7.837, 13.465], [7.909, 0.866, 12.201], [6.836, 4.344, 15.653]]}, "structure_after_r2SCAN": {"cell_angstrom": [10.5, 10.5, 30.0], "elements": "O O O O O Si Si O O O O O O O Si O O Si O O O Si Si Si Si O O Si O O O Si O Si O O O O O O O Si O O O Si O Si O O Si Si O O Si O Si O O Si Si O O O Si O Si O O Si O Si Hf Hf Hf Hf Hf O O O O Hf O O Hf O Hf Hf Hf O O O O Hf O Hf O O O O O O O O O O O O O O O Hf Hf O Hf O Hf O O O Hf O Hf O O O O Hf O Hf O Hf Hf Hf O O O O O O O O O Hf Be U O O O O O O O O O O U O O O O O U O O U U U O O Be O", "tags": "1110111100111110000111101000101100000110110110000100000100101100011000012121212121222121221112221112222122112112122122121111221111112122122122111111111111111111111111111111", "positions_angstrom": [[3.633, 8.872, 12.628], [2.463, 7.684, 10.592], [2.156, 4.662, 10.245], [6.349, 4.383, 5.928], [6.998, 8.884, 9.564], [3.309, 7.405, 11.952], [1.766, 3.814, 11.559], [4.728, 6.646, 11.646], [3.03, 7.819, 6.28], [0.044, 4.913, 8.658], [10.43, 0.437, 9.868], [7.301, 2.019, 11.316], [7.917, 9.712, 12.018], [6.463, 4.643, 11.306], [2.928, 10.274, 12.191], [4.617, 9.996, 6.449], [5.6, 1.878, 5.934], [1.66, 4.864, 8.715], [2.139, 3.711, 7.682], [8.563, 1.397, 18.504], [7.394, 7.181, 11.527], [6.108, 3.048, 11.417], [2.497, 8.967, 9.584], [7.954, 4.515, 6.192], [6.164, 6.203, 10.975], [3.749, 8.804, 8.629], [10.024, 2.492, 7.614], [2.183, 3.877, 6.062], [4.911, 2.601, 10.448], [4.959, 3.397, 8.008], [0.768, 2.14, 14.093], [10.303, 1.794, 10.646], [3.728, 3.622, 5.632], [8.817, 10.15, 6.328], [9.662, 0.844, 5.597], [1.021, 2.878, 5.466], [1.15, 9.013, 8.627], [5.538, 2.921, 13.021], [6.246, 6.421, 9.374], [2.187, 6.271, 8.12], [1.252, 2.339, 11.094], [3.949, 2.561, 13.356], [5.723, 0.973, 8.407], [9.464, 8.535, 10.186], [2.756, 10.23, 10.587], [6.803, 7.678, 8.479], [1.872, 5.429, 5.653], [10.202, 9.527, 9.111], [5.679, 7.827, 7.31], [3.71, 1.034, 12.841], [5.149, 3.364, 6.38], [10.038, 2.383, 5.986], [9.385, 9.998, 7.83], [8.171, 4.303, 7.808], [5.798, 0.552, 6.825], [3.135, 1.535, 8.7], [9.48, 3.697, 8.556], [8.848, 3.365, 5.446], [9.682, 1.248, 12.118], [4.233, 8.568, 7.115], [7.962, 8.568, 10.848], [9.407, 2.975, 10.012], [7.244, 10.468, 6.445], [8.555, 5.945, 5.676], [9.135, 7.288, 6.395], [3.039, 3.607, 12.526], [4.598, 2.078, 8.918], [8.223, 7.359, 7.754], [0.26, 7.228, 6.573], [1.817, 6.752, 6.608], [8.934, 8.699, 5.594], [0.28, 0.82, 13.293], [1.065, 1.416, 23.886], [8.9, 8.357, 19.832], [3.66, 3.167, 22.801], [0.363, 1.216, 16.219], [8.908, 6.666, 22.778], [6.042, 6.2, 17.199], [2.543, 4.915, 22.505], [3.525, 1.366, 18.551], [7.788, 4.917, 22.493], [6.228, 3.992, 17.499], [5.03, 3.171, 24.274], [7.472, 10.161, 24.311], [6.324, 1.415, 23.897], [9.21, 6.435, 20.591], [3.66, 6.668, 22.798], [3.142, 2.598, 16.811], [8.906, 10.166, 22.777], [2.217, 3.164, 24.322], [5.886, 9.182, 17.613], [0.51, 4.429, 12.416], [6.192, 2.204, 16.378], [6.325, 4.916, 23.894], [10.275, 3.166, 24.253], [1.069, 4.914, 23.888], [3.874, 3.141, 20.709], [2.412, 5.395, 19.852], [0.59, 4.666, 14.852], [5.07, 1.423, 22.316], [5.07, 8.417, 22.314], [7.474, 6.667, 24.309], [2.215, 6.667, 24.314], [8.818, 3.011, 20.684], [7.789, 8.416, 22.49], [10.317, 1.42, 22.296], [6.751, 8.189, 14.837], [10.257, 4.392, 19.027], [10.318, 8.42, 22.298], [8.925, 8.503, 15.867], [6.211, 10.389, 19.872], [6.326, 8.414, 23.893], [8.224, 9.476, 14.168], [7.473, 3.168, 24.311], [1.069, 8.418, 23.885], [4.302, 6.862, 20.494], [3.658, 10.17, 22.797], [5.029, 10.17, 24.269], [0.577, 1.328, 18.396], [2.214, 10.167, 24.318], [10.533, 7.789, 16.929], [8.759, 6.906, 18.089], [4.802, 1.472, 20.119], [8.965, 10.21, 20.649], [10.276, 6.668, 24.252], [5.029, 6.668, 24.274], [7.774, 0.208, 15.936], [10.103, 4.449, 16.862], [9.327, 2.633, 16.08], [9.921, 1.36, 20.097], [9.35, 6.108, 15.763], [4.301, 4.87, 19.877], [8.906, 3.167, 22.778], [0.706, 6.053, 19.508], [2.542, 1.419, 22.503], [10.317, 4.915, 22.3], [3.786, 2.776, 14.945], [2.544, 8.42, 22.504], [5.068, 4.921, 22.315], [3.785, 10.145, 20.595], [10.273, 10.172, 24.251], [7.788, 1.416, 22.499], [7.544, 0.916, 13.651], [8.327, 4.713, 19.796], [0.076, 3.558, 13.736], [5.139, 8.598, 19.895], [2.241, 6.612, 12.91], [10.009, 10.556, 14.508], [1.284, 3.169, 16.803], [0.532, 9.746, 17.022], [1.405, 10.328, 12.772], [8.384, 9.316, 18.182], [6.328, 4.83, 19.516], [0.368, 8.118, 19.11], [8.882, 3.46, 13.675], [3.194, 8.768, 18.456], [1.965, 10.228, 18.665], [6.091, 2.288, 18.875], [1.113, 0.081, 20.375], [1.118, 7.538, 15.256], [0.898, 6.038, 17.524], [6.886, 7.736, 19.911], [7.376, 7.411, 16.569], [8.179, 4.273, 17.828], [2.329, 0.816, 16.404], [0.329, 6.396, 13.851], [7.065, 0.375, 17.794], [7.47, 2.671, 14.741], [4.197, 4.11, 17.925], [9.619, 7.866, 13.377], [7.935, 0.898, 12.088], [6.966, 4.393, 15.488]]}, "run_times": ["melt and quench of 2 cells with the learned potential PET-MAD, 64 runs (172 atoms): 2,895 to 4,950 s each on 4 vCPUs (AMD EPYC, Intel Xeon).", "r²SCAN relaxation, 128 runs (172 atoms): 465 to 4,455 s each on 16 vCPUs (AMD EPYC, Intel Xeon).", "HSE06 single point, 4 runs (172 atoms): 569 to 924 s each on 16 vCPUs (AMD EPYC)."]}